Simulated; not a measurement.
{"formula": "Cs2Pt3Po4", "space_group": "Fmmm", "property": "spin–orbit splittings at the band edges", "method": {"name": "r²SCAN with spin–orbit coupling", "program": "dft", "known_error": "In our tests on 11 semiconductors with no atom heavier than tellurium, r²SCAN's split-off energies were typically 5% under the measured ones (in Carrier and Wei, arXiv:cond-mat/0403409), while its gaps are usually too narrow, and its spin splittings have had only one test against measurement (Sakano et al., arXiv:1205.3005)."}, "notes": ["The bands, and so the gap, were made self-consistent with spin–orbit coupling, with no atom moved.", "The crystal has an inversion, which with time reversal keeps every level twofold, so no band's spins are split.", "Coordinates of k are in the reciprocal axes of the conventional cell.", "The remaining notes are on the crystal's structure and ground state.", "Nearly all the compounds of Po from which the hull is built are copies of like elements' compounds, so a missing competing phase is likelier than usual.", "The ground state's two gaps alone don't show whether spin–orbit coupling has inverted the bands.", "Without spin–orbit coupling, the gap in r²SCAN+rVV10 of a compound of Pb, Bi or Po can be far wider than the real one, as it is in PbTe and Bi₂Te₃.", "With spin–orbit coupling a gap in r²SCAN+rVV10 is usually too narrow, unless the bands are inverted, so it needn't be nearer the real one than the gap without."], "caution": "Some of these results are doubtful; see the notes after them.", "structure": {"cell": {"a": 7.075, "b": 12.412, "c": 14.255}, "sites": [["Cs", "8i", 0, 0, 0.3679], ["Pt", "4a", 0, 0, 0], ["Pt", "8e", 0.25, 0.25, 0], ["Po", "16m", 0, 0.1661, 0.1241]], "relaxed_in": "r²SCAN+rVV10", "starting_structure": "a guess, made by putting other elements into another crystal's structure, with its cell estimated from like compounds, by learned potentials and a fit to DFT's volumes"}, "values": {"r²SCAN_gap_without_the_coupling_eV": 0.7, "r²SCAN_gap_with_the_coupling_eV": 0.51, "valence_top_at": "near k = (0.63, 0, 0)", "conduction_bottom_at": "near k = (0.45, 0, 1)", "valence_spin_splitting_meV": 0, "valence_spin_splitting_coefficient_α_eV_Å": 0, "conduction_spin_splitting_meV": 0, "conduction_spin_splitting_coefficient_α_eV_Å": 0}, "ground_state": {"method": "r²SCAN+rVV10", "program": "dft", "energy_above_hull_meV_per_atom": 28, "magnetic_order": "none"}, "notes_on_the_results": {"notes": ["In so narrow a gap the coupling may have inverted the bands, which this calculation doesn't check.", "Without the coupling, neither edge is a threefold level that lies clear of the other bands, so no split-off energy is given."]}, "run_times": {"this_property": ["r²SCAN single point, 2 runs (9 atoms): 26 s (32 k-points) and 42 s (160 k-points) on 4 vCPUs (Intel Xeon).", "r²SCAN single point with band energies (9 atoms, 96 k-points, bands at 97 k-points): 14 s on 16 vCPUs (AMD EPYC).", "r²SCAN single point with band energies, 2 runs (9 atoms, 96 k-points): 45 s (bands at 19 k-points) and 53 s (bands at 26 k-points) on 4 vCPUs (Intel Xeon).", "r²SCAN+SOC single point with band energies (9 atoms, 4×4×4 k-mesh, with a search for the band edges over many further k-points): 13 min on 16 vCPUs (Intel Xeon).", "Together these used 3.6 vCPU-hours."]}}